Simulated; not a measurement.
{"formula": "CaRhO3", "space_group": "Cmcm", "property": "magnetic ground state among collinear orders", "method": {"name": "r²SCAN", "program": "dft", "known_error": "On oxides and halides that come out as metals without a U in our tests, it told rightly whether a magnet has a net moment or is an antiferromagnet in 25 of 44, and gave moments to 32 of 38 that have no magnetic order."}, "notes": ["The moments are spins alone, and a site's is that within a sphere whose radius is about 0.4 of its atom's shortest bond. That holds only a third to three quarters of a 4d or 5d ion's spin.", "A label such as O1 counts that element's sites, in the structure's order.", "Without a U, r²SCAN can turn an insulating oxide or halide with moments into a metal.", "r²SCAN can give a metal moments that are too large, or that the real one lacks, and can choose the wrong order."], "caution": "Some of these results are doubtful; see the notes after them.", "structure": {"cell": {"a": 3.107, "b": 9.797, "c": 7.284}, "sites": [["Ca", "4c", 0, 0.2502, 0.25], ["Rh", "4a", 0, 0, 0], ["O", "4c", 0, 0.9245, 0.25], ["O", "8f", 0, 0.3731, 0.552]], "relaxed_in": "r²SCAN", "starting_structure": "a calculated one from the Materials Project"}, "values": {"magnetic_order": "ferromagnetic", "kind_of_order_is_decided_in_this_method": false, "net_moment_μB_per_formula_unit": 1.0, "magnetisation_T": 0.21, "site_moments_μB": {"Rh": 0.49, "O1": 0.17, "O2": 0.11}, "spin_polarisation_at_fermi_level_percent": -100, "whole_band_gap_of_the_insulating_spin_eV": 2.15, "list_of_orders": [{"order": "parallel spins", "energy_meV_per_magnetic_atom": 0}, {"order": "spins opposed in none of the Rh–Rh pairs at 3.11 Å, none at 3.64 Å and all at 5.14 Å", "energy_meV_per_magnetic_atom": 1.4}, {"order": "spins opposed in none of the Rh–Rh pairs at 3.11 Å, half at 3.64 Å and none at 5.14 Å", "energy_meV_per_magnetic_atom": 11.5}, {"order": "spins opposed in none of the Rh–Rh pairs at 3.11 Å, half at 3.64 Å and all at 5.14 Å", "energy_meV_per_magnetic_atom": 12.2}, {"order": "spins opposed in all of the Rh–Rh pairs at 3.11 Å, none at 3.64 Å and half at 5.14 Å", "energy_meV_per_magnetic_atom": 71}]}, "measured": ["The measured magnetic order is antiferromagnetic, with weak ferromagnetism, at low temperature (quoted by Garcia-Castro et al., arXiv:1407.3205, 2014).", "A real order can be non-collinear, or repeat over a longer distance than any of the few arrangements that are calculated."], "ground_state": {"method": "r²SCAN", "program": "dft", "energy_above_hull_meV_per_atom": 0}, "notes_on_the_results": {"notes": ["By their coarse meshes of k-points, the list's energies can be several meV off.", "The polarisation is averaged over about 0.1 eV, and is negative since it favours the minority spin.", "The magnetic order is undecided, since the lowest states are too close to rank with confidence. One of them has opposed spins and no net moment, and the values are for another.", "This is the lowest state found from 11 collinear starts. The list's distances and energies, per Rh, are from rougher runs with fewer k-points, on the structure relaxed from parallel spins. With the full k-points, and relaxed only where that promised a gain, the best other state lies 2.2 meV per Rh higher. The list leaves out further states, from +33 up.", "It is a half-metal, with its gap in the majority spin.", "The ground state leaves out spin–orbit coupling, which is strong on Rh, and can change or remove the moments, and with them the order and any gap."]}}